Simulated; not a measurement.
{"formula": "Mg2SiO4", "space_group": "Cmc2_1", "property": "spin–orbit splittings at the band edges", "method": {"name": "r²SCAN with spin–orbit coupling", "program": "dft", "known_error": "In our tests on 11 semiconductors with no atom heavier than tellurium, r²SCAN's split-off energies were typically 5% under the measured ones (in Carrier and Wei, arXiv:cond-mat/0403409), while its gaps are usually too narrow, and its spin splittings have had only one test against measurement (Sakano et al., arXiv:1205.3005)."}, "notes": ["The bands, and so the gap, were made self-consistent with spin–orbit coupling, with no atom moved.", "The remaining notes are on the crystal's structure and ground state.", "The gap in r²SCAN is typically 20 to 30% too narrow, by our tests."], "values": {"r²SCAN_gap_without_the_coupling_eV": 5.75, "r²SCAN_gap_with_the_coupling_eV": 5.75, "valence_top_at": "Γ", "conduction_bottom_at": "Γ", "valence_spin_splitting_meV": 0, "valence_spin_splitting_coefficient_α_eV_Å": "under 0.05", "conduction_spin_splitting_meV": 0, "conduction_spin_splitting_coefficient_α_eV_Å": "under 0.05"}, "measured": ["Measured on Mg2SiO4 (forsterite, Pnma): band gap 8.4 eV (single crystal).", "Measured on Mg2SiO4 (forsterite, Pnma): band gap 8.8 eV (298 K, approximate value)."], "structure": {"cell": {"a": 2.765, "b": 9.376, "c": 9.366}, "sites": [["Mg", "4a", 0, 0.1091, 0], ["Mg", "4a", 0, 0.3613, 0.169], ["Si", "4a", 0, 0.373, 0.8143], ["O", "4a", 0, 0.0061, 0.253], ["O", "4a", 0, 0.2477, 0.361], ["O", "4a", 0, 0.2946, 0.642], ["O", "4a", 0, 0.4548, 0.9776]], "relaxed_in": "r²SCAN", "starting_structure": "a calculated one from the Materials Project"}, "ground_state": {"method": "r²SCAN", "program": "dft", "energy_above_hull_meV_per_atom": 208, "magnetic_order": "none"}, "notes_on_the_results": {"notes": ["Without the coupling, neither edge is a threefold level that lies clear of the other bands, so no split-off energy is given.", "Spins at the valence edge: the band's two branches lie within 1 meV of each other. Near Γ they have no splitting that is linear in k, or one with a coefficient under 0.05 eV Å.", "Spins at the conduction edge: the band's two branches lie within 1 meV of each other. Near Γ they have no splitting that is linear in k, or one with a coefficient under 0.05 eV Å.", "The remaining notes are on the crystal's structure and ground state.", "The crystal lies 208 meV per atom above another structure of this formula, a measured one (COD 9014297) in space group Pnma."]}, "run_times": {"this_property": ["r²SCAN+SOC single point with band energies (14 atoms, 80 k-points, with a search for the band edges over many further k-points): 20 s on 16 vCPUs (AMD EPYC)."]}}